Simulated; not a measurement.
{"formula": "Ba5V3O12F", "space_group": "P6_3/m", "property": "elastic stiffness", "method": {"name": "r²SCAN, from the stresses under strains of about 1% with the atoms relaxed, at 0 K", "program": "dft", "known_error": "In our tests of r²SCAN on semiconductors and insulators without moments, the bulk modulus was typically 6% from the measured one (167 crystals), and the shear modulus 4%, mostly too high (57)."}, "notes": ["The constants are the independent ones, in Voigt's notation, with x along a and y in the plane of a and b.", "The first three moduli are a polycrystal's, as Hill's means of Reuss's and Voigt's bounds, and they give the sound speeds and the Debye temperature. The hydrostatic bulk modulus is a single crystal's, in the limit of zero pressure. The minimum conductivity is Cahill's estimate of what vibrations alone would carry in the same solid fully disordered, at high temperature, and isn't the crystal's.", "An elastically stable crystal can still have unstable vibrations.", "The remaining notes are on the crystal's structure and ground state.", "In our tests on thirteen oxides of pentavalent V, the gap in r²SCAN was from 13% narrower than the measured one to 30% wider, and more often wider."], "structure": {"cell": {"a": 10.448, "c": 7.871}, "sites": [["Ba", "4f", "1/3", "2/3", 0.0006], ["Ba", "6h", 0.0151, 0.2552, 0.25], ["V", "6h", 0.4015, 0.3677, 0.25], ["O", "6h", 0.1549, 0.6739, 0.25], ["O", "6h", 0.5339, 0.1249, 0.25], ["O", "12i", 0.0918, 0.3466, 0.5765], ["F", "2a", 0, 0, 0.25]], "relaxed_in": "r²SCAN", "starting_structure": "a calculated one from the Materials Cloud three-dimensional crystals database, as copied in the data set Massive Atomic Diversity"}, "values": {"bulk_modulus_GPa": 65.7, "shear_modulus_GPa": 28.0, "young_modulus_GPa": 73.6, "poisson_ratio": 0.31, "elastically_stable": true, "elastic_constants_GPa": {"C11": 101, "C12": 46.3, "C13": 44.7, "C33": 118, "C44": 25.9}, "density_g_per_cm3": 4.69, "hydrostatic_bulk_modulus_GPa": 65.6, "bulk_modulus_bounds_GPa": [65.6, 65.8], "shear_modulus_bounds_GPa": [27.9, 28.2], "universal_anisotropy_index": 0.06, "bulk_over_shear_modulus": 2.34, "young_moduli_along_x_y_z_GPa": [74.1, 74.1, 91.4], "linear_compressibilities_along_x_y_z_per_TPa": [5.47, 5.47, 4.31], "longitudinal_sound_speed_km_per_s": 4.69, "transverse_sound_speed_km_per_s": 2.45, "mean_sound_speed_km_per_s": 2.74, "debye_temperature_K": 312, "minimum_lattice_thermal_conductivity_W_per_m_K": 0.78}, "ground_state": {"method": "r²SCAN", "program": "dft", "energy_above_hull_meV_per_atom": 0, "magnetic_order": "none"}, "run_times": {"this_property": ["r²SCAN relaxation in a fixed cell for the elastic constants, 5 runs (42 atoms, 36 k-points): from 13 s (1 step) to 62 s (5 steps) on 16 vCPUs (AMD EPYC), summing to 3.6 min."]}}